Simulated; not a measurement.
{"formula": "MnVF5·2H2O", "space_group": "Imma", "property": "band gap and magnetic moments under pressure", "method": {"name": "r²SCAN+U (U = 1.7 eV on Mn and 1 eV on V), from cells of slightly less and more volume with the shape and atoms relaxed, at 0 K", "program": "dft", "known_error": "In our tests of r²SCAN on nine mostly stiff crystals without moments, the gap's dE/d ln V was on average 1.0 eV from the measured one and its dE/dP 7 meV per GPa, though a soft crystal's error per GPa can be many times that, and those tests say nothing of a magnet's slopes."}, "notes": ["The remaining notes are on the crystal's structure and ground state.", "In our tests on five chlorides and bromides, the gap in r²SCAN with a U was up to 1.5 eV too narrow. We have tested no fluoride, whose gap may be several eV too narrow.", "r²SCAN+U can choose the wrong magnetic order, or give one to a crystal that really has none."], "caution": "Some of these results are doubtful; see the notes after them.", "values": {"gap_slope_with_pressure_meV_per_GPa": -9.4, "gap_slope_with_log_volume_eV": 0.5, "least_direct_gap_slope_with_log_volume_eV": 0.55, "log_moment_slope_with_log_volume": 0.03, "hydrostatic_bulk_modulus_GPa": 53.4}, "structure": {"cell": {"a": 7.666, "b": 10.916, "c": 6.574}, "sites": [["Mn", "4a", 0, 0, 0], ["V", "4c", 0.25, 0.25, 0.25], ["O", "8h", 0, 0.0695, 0.6946], ["H", "16j", 0.1011, 0.0917, 0.6135], ["F", "4e", 0, 0.25, 0.3292], ["F", "16j", 0.2103, 0.1248, 0.0497]], "relaxed_in": "r²SCAN+U (U = 1.7 eV on Mn and 1 eV on V)", "starting_structure": "a calculated one from the Materials Project"}, "ground_state": {"method": "r²SCAN+U", "program": "dft", "energy_above_hull_meV_per_atom": 0, "band_gap_eV": 1.81, "magnetic_order": "antiferromagnetic", "kind_of_order_is_decided_in_this_method": false}, "notes_on_the_results": {"notes": ["With 2% less and more volume (steps of 0.02 in ln V), and the shape and atoms relaxed, in the same magnetic order, the pressure changes by +1.12 and −1.02 GPa, which is a bulk modulus of 53.4 GPa. Each 1% of volume changes a by 0.10%, b by 0.35% and c by 0.56%.", "The r²SCAN+U gap changes by −11 meV when squeezed and by +9 meV when stretched, so dE/d ln V is 0.50 eV and dE/dP is −9.4 meV per GPa.", "The least direct gap changes by −12 meV when squeezed and by +10 meV when stretched, so its dE/d ln V is 0.55 eV and its dE/dP is −10.2 meV per GPa.", "The integral of the spin density's size, which is 0.54 μB per atom, changes by −0.05% when squeezed and by +0.05% when stretched, so d ln m/d ln V is 0.03.", "A slope of under 1 eV in the volume is within the method's error, so even its sign is unsure.", "The remaining notes are on the crystal's structure and ground state.", "The magnetic order is undecided, since the lowest states are too close to rank with confidence.", "The gap depends on the order: in r²SCAN+U and on the same k-points, another state, with a net moment of 5.0 μB per formula unit, has a gap that is 0.05 eV narrower."]}, "run_times": {"this_property": ["r²SCAN+U relaxation in a fixed cell, 7 runs (26 atoms, 144 k-points, spin-polarised): from 64 s (1 step) to 2.7 min (5 steps) on 16 vCPUs (AMD EPYC), summing to 14 min.", "r²SCAN+U single point with band energies, 3 runs (26 atoms, 144 k-points, bands at 85 k-points, spin-polarised): 39 to 65 s each on 16 vCPUs (AMD EPYC), summing to 2.5 min.", "Together these used 4.5 vCPU-hours."]}}